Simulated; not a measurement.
{"formula": "TiRuAl2", "space_group": "F-43m", "property": "second-order optical susceptibility", "method": {"name": "r²SCAN perturbation theory to third order, for the electrons at low frequency with the ions held", "program": "The DFT code, with our own scripts for the figures over directions", "known_error": "The error of these figures isn't known, since our tests against measurement counted no such run."}, "notes": ["The response has local fields but no excitons, and keeps r²SCAN's own gap, which is about 0.6 eV on its k-mesh, though a mesh can miss the band edges.", "A direction in square brackets is a lattice vector's.", "The remaining notes are on the crystal's structure and ground state.", "In an intermetallic compound, boride, carbide or silicide of a transition metal, the gap in r²SCAN can be too wide as well as too narrow."], "caution": "Some of these results are doubtful; see the notes after them.", "values": {"powder_d_pm_per_V": null, "largest_d_with_pump_and_harmonic_polarised_alike_pm_per_V": null}, "structure": {"cell": {"a": 6.117}, "sites": [["Ti", "4a", 0, 0, 0], ["Ru", "4c", 0.25, 0.25, 0.25], ["Al", "4b", 0.5, 0.5, 0.5], ["Al", "4d", 0.75, 0.75, 0.75]], "relaxed_in": "r²SCAN", "starting_structure": "a calculated one from the Open Quantum Materials Database"}, "ground_state": {"method": "r²SCAN", "program": "dft", "energy_above_hull_meV_per_atom": 67, "magnetic_order": "none"}, "notes_on_the_results": {"notes": ["This run failed a check, so its figures are only in these notes, as calculated, and aren't given as values. In r²SCAN the least direct gap is only 0.62 eV, under our limit of 0.7 eV, below which a response of third order depends strongly on the gap, and may not be converged.", "d = χ⁽²⁾/2 in pm/V, with x, y and z along a, b and c: d₁₄ = −150, and symmetry gives the rest.", "Kurtz and Perry's root mean square over orientations, as for a powder, is 127 pm/V. With the pump and its harmonic polarised alike, d reaches 173 pm/V, along [111].", "The electrons' refractive index at low frequency is 5.158. Miller's ratio, the powder's d over the cube of the mean susceptibility of 25.6, is 0.008 pm/V. The run bounds its own numerical error at 0.01 pm/V in an entry of d."]}, "run_times": {"this_property": ["r²SCAN DFPT Raman tensors and χ⁽²⁾ with their ground state (4 atoms, 6×6×6 k-mesh, 10×10×10 k-mesh for the density and further k-points of its own for the field's response): 3.9 min on 16 vCPUs (Intel Xeon)."]}}